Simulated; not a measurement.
{"formula": "VRuP", "space_group": "P-62m", "property": "magnetocrystalline anisotropy and orbital moments", "method": {"name": "r²SCAN with spin–orbit coupling, in the projected form, by second variation, summed by tetrahedra, without the spins' canting", "program": "dft", "known_error": "On 20 ferromagnetic metals in our tests, given their measured structures and orders, it had the measured easy direction for 16 and the anisotropy constant within a factor of two for 10, but another order can reverse its sign. r²SCAN has no unique form for spins that can tilt. On 60 random magnets with small cells, in the DFT code but with smearing, older PAW data and coarser k-meshes, the spin–orbit part in its multicollinear form, which we trust less, differed from the projected form's by a median of 21%, and had the other sign for 6."}, "notes": ["The anisotropy is for 0 K, and includes the dipolar energy. We haven't tested the orbital moments against measurements.", "The remaining notes are on the crystal's structure and ground state.", "A non-collinear magnetic order, of which none was calculated, may be lower.", "r²SCAN can give a metal moments that are too large, or that the real one lacks, and can choose the wrong order.", "r²SCAN's large moments on V made several metals' volumes over 5% too large in our tests."], "caution": "The crystal's structure or ground state is in some doubt; see the notes after the results.", "structure": {"cell": {"a": 6.118, "c": 3.672}, "sites": [["V", "3f", 0.4102, 0, 0], ["Ru", "3g", 0.7455, 0, 0.5], ["P", "1a", 0, 0, 0], ["P", "2d", "1/3", "2/3", 0.5]], "relaxed_in": "r²SCAN", "starting_structure": "a calculated one from the Open Quantum Materials Database"}, "values": {"anisotropy_constant_MJ_per_m3": 0.29, "anisotropy_energy_meV_per_magnetic_atom": 0.072, "easy_axis": "a", "hard_axis": "c", "direction_is_clear_of_the_k_point_error": true, "orbital_moments_μB": {"spins along a": {"Ru": 0.003}, "spins along [120]": {"Ru": -0.002}}}, "ground_state": {"method": "r²SCAN", "program": "dft", "energy_above_hull_meV_per_atom": 27, "magnetic_order": "antiferromagnetic"}, "notes_on_the_results": {"notes": ["In the calculated order, spins are opposed in 2/3 of the V–V pairs at 3.20 Å and in none at 3.67 Å. The real crystal's pattern can be another.", "Spin–orbit coupling is added to the collinear state by second variation. In r²SCAN the spin moments within atomic spheres are V ±1.67 and ±1.52 μB.", "The easiest direction is a. Spins along [120] cost 0.072 meV per magnetic atom more, and along c, the hardest, 0.131. The barrier between the first two is K = 0.290 MJ/m³, to within about 0.054 from the k-points and how they are summed. The order has less symmetry than the crystal, and this is for the domain whose spins are reversed by the shortest step along [110] and kept by that along a.", "In meV per magnetic atom, the energy along [120] less that along a is made of +0.061 from spin–orbit coupling in second variation with smearing, +0.005 from removing the smearing and +0.007 from the dipolar fields between the atoms (without a sample's shape). Half the change in each element's spin–orbit energy is V +0.004, Ru +0.049, P +0.000. That splits what two elements cause together equally between them, and would add up to the first part if second order were exact.", "Orbital moments are means over a site's atoms, projected on orthogonalised (Löwdin) atomic orbitals, in second variation, and positive where parallel to the atom's spin.", "The dipolar part is summed over the spin density of the run without spin–orbit coupling. It leaves out each atom's field on itself, taking an atom to be all the points that lie nearest to it. With touching spheres as the atoms, it would be +0.006 meV per magnetic atom, in place of +0.007.", "In its projected form, r²SCAN sees the spin density only along the direction that is being tested, so a tilt of the spins away from that direction has no exchange field. Symmetry lets the spins cant when they lie along some of these directions. The projected form leaves out the energy of that canting, which can exceed the whole anisotropy, and reverse its sign.", "The finest k-mesh has 1,296 points. The directions' energies are summed on it by tetrahedra, which have no smearing but converge more slowly with the k-mesh. The density, the spin and orbital moments and the elements' shares have a Gaussian smearing of 0.1 eV. The PAW data and the cutoff, of 495 eV, are the defaults of the DFT code.", "The remaining notes are on the crystal's structure and ground state.", "The crystal lies 27 meV per atom above another structure of this formula, one built by analogy with a form of TaRuP, in space group Pnma.", "In its magnetic order, a distortion strains the crystal by up to 0.4% and shifts atoms by up to 0.02 Å, which is averaged out in the structure that is given."]}, "run_times": {"this_property": ["r²SCAN single point (18 atoms, 162 k-points, spin-polarised): 28 s on 8 vCPUs (Intel Xeon).", "NumPy and SciPy, dipolar sum over the spin density: 7 s on 8 vCPUs (Intel Xeon).", "r²SCAN single point with force-theorem magnetic anisotropy, continued from the converged state (18 atoms, 162 k-points, 1,296-point k-mesh for the non-self-consistent bands, spin-polarised): 10 min on 8 vCPUs (Intel Xeon).", "Together these used 89 vCPU-minutes."]}}